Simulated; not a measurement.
{"formula": "YF3", "space_group": "P6_3/m", "property": "point defect", "of": {"defect": "Hf on Y's site"}, "method": {"name": "HSE06 supercell at one k-point, with the atoms held where r²SCAN left them after a search in PBEsol, and corrected for its size", "program": "VASP 6.6.1, with our DFT code for the band gap and the permittivities, and pydefect 0.10.1 for the correction"}, "notes": ["Charges from +1 to −3 were calculated, in a supercell of 72 atoms whose images lie 10.2 Å apart. There, at one mean-value k-point, away from Γ, VASP relaxed 20 defect structures with PBEsol, and then, with r²SCAN, the best at each charge that the defect held. A relaxation stops, often at its first step in the second functional, once it is predicted to gain under 4 meV more in the first or 8 meV in the second, and that gain is counted. One that runs out of steps may have up to 50 meV left. The size correction (after Kumagai and Oba) uses a static permittivity of 6.4 to 9.0 by axis.", "VASP then ran HSE06 on five of the defect's structures and on the perfect cell, with the atoms held. Those are the states that were stable in r²SCAN or might become so, with any other spin that lay lowest in PBEsol but that neither of the two could hold, and the hybrid hasn't tested any other charge. The valence-band top is the perfect cell's highest level, moved by r²SCAN's step from its k-point to the true top, and the gap of 10.4 eV is HSE06's by our DFT code.", "Each charge's spin was chosen at a k-point that splits degenerate levels, and in PBEsol unless another came close there, so a higher one may be the true one. Only the nearest neighbours are listed, so longer bonds may be left out.", "Spin–orbit coupling is left out, though it is strong in the 5d shell of Hf, so any level or spin that involves that shell is less sure.", "The remaining notes are on the crystal's structure and ground state.", "The gap of a halide in r²SCAN is typically 25 to 35% too narrow, by our tests."], "caution": "Some of these results are doubtful; see the notes after them.", "structure": {"cell": {"a": 5.872, "c": 3.576}, "sites": [["Y", "2c", "1/3", "2/3", 0.25], ["F", "6h", 0.4053, 0.0855, 0.25]], "relaxed_in": "r²SCAN", "starting_structure": "a calculated one from the Open Quantum Materials Database"}, "values": {"host_band_gap_eV": 10.43, "stable_charges": null, "transition_levels": [{"charges": "+1/0", "above_valence_band_eV": 8.38, "below_conduction_band_eV": 2.05}, {"charges": "0/-2", "above_valence_band_eV": null, "below_conduction_band_eV": null}, {"charges": "-2/-3", "above_valence_band_eV": 10.39, "below_conduction_band_eV": 0.04}]}, "ground_state": {"method": "r²SCAN", "program": "our DFT code", "energy_above_hull_meV_per_atom": 18, "magnetic_order": "none"}, "notes_on_the_results": {"notes": ["The study in r²SCAN has these doubts. The closed shell at a charge of −1 came out unstable beside a stable open one, from whose structure it wasn't started. So a lower form or spin of it may have been missed, and its energy and levels aren't settled. The hybrid ran only on its structures, so a level beside a charge of −1 isn't settled here either.", "As the Fermi level rises through the gap, the defect's charge seems to go from +1 to 0, then −2, then −3. (+1/0) lies 8.38 eV above the valence-band top and 2.05 eV below the conduction-band bottom. (0/−2) isn't settled, and came out 9.38 eV above the valence-band top and 1.05 eV below the conduction-band bottom. It takes more than one electron at once (negative U), and there the charge −1 lies 0.23 eV higher. (−2/−3) lies 10.39 eV above the valence-band top and 0.04 eV below the conduction-band bottom.", "Counting from the valence-band top, the study from r²SCAN's energies, in the same gap, has (+1/0) at 8.42 eV; (0/−2) at 9.35 eV; (−2/−3) at 10.30 eV. Not all of that study's levels are settled.", "At a charge of +1, it has 9 F at 2.13 to 2.18 Å, where Y had 9 F at 2.28 to 2.33 Å. At a charge of 0, with one unpaired electron and 94% of the atoms' spin on one Hf, it has 8 F at 2.13 to 2.26 Å, where Y had 9 F at 2.28 to 2.33 Å (of which 1 F is now 2.86 Å away), and lies 0.3 Å off the site. At a charge of −2, with one unpaired electron and 65% of the atoms' spin on one Hf, it has 5 F at 1.92 to 2.28 Å, where Y had 9 F at 2.28 to 2.33 Å (of which 4 F are now 2.87 to 3.36 Å away), and lies 1.1 Å off the site, and one F atom has moved 1.8 Å off its site. At a charge of −3, it has 6 F at 2.02 to 2.42 Å, where Y had 9 F at 2.28 to 2.33 Å (of which 3 F are now 2.86 to 3.28 Å away), and lies 0.7 Å off the site, and 2 F atoms have moved 0.8 to 1.0 Å off their sites.", "Where Hf has a partly filled d or f shell, its levels are less sure, since its structures and spins come from semilocal functionals, and a hybrid too can misplace such a shell. That near the conduction-band bottom, and at so high a charge, (−2/−3) may not lie in the gap at all, given the error of the correction for the cell's size.", "In the study in r²SCAN, the last electron at a charge of −3 is bound hardly more deeply, if at all, than one that traps itself in the perfect crystal, which gains 0.99 eV with its self-interaction avoided. So it may belong or pass to the host, and that charge may not be stable. HSE06 often makes so wide a gap too narrow, by a few tenths of an eV or, in the widest, by over 2 eV, so levels may lie further from one edge or both than is given, and one just inside the true gap may be missed.", "The remaining notes are on the crystal's structure and ground state.", "The crystal lies 18 meV per atom above another structure of this formula, a measured one (COD 4124705) in space group Pnma."], "on_the_method": {"known_error": "Twenty donors' levels were 0.13 eV from measured ones on average, but the eight deeper than 0.1 eV were 0.3 off and the worst 1.2."}}, "run_times": {"this_property": ["Our DFT code, r²SCAN single point (8 atoms, 112 k-points): 5 s on 4 vCPUs (AMD EPYC).", "Our DFT code, HSE06 single point with band energies (8 atoms, 96 k-points, bands at 1 k-point): 14 s on 16 vCPUs (AMD EPYC).", "Our DFT code, r²SCAN single point with band energies (8 atoms, 200 k-points, bands at 4 k-points): 6 s on 4 vCPUs (AMD EPYC).", "Our DFT code, r²SCAN DFPT Γ-point phonons, permittivity and Born charges with their ground state (8 atoms, 112 k-points, further k-points of its own for the field's response): 13 s on 16 vCPUs (AMD EPYC).", "pydefect, finite-size charge corrections, 25 runs: 2 to 5 s each on 4 vCPUs, summing to 75 s.", "Its runs, timed or not, include those on the perfect crystal, and the semilocal search for the defect's structures."]}}